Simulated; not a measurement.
{"property": "how strain changes a point defect's energies", "host": "WC-type TaN", "formula": "TaN", "defect": "Cl on a site of N", "symbol": "Cl_N", "method": "Plane-wave PAW DFT, in a supercell of 96 sites with 5×5×4 k-points, Methfessel–Paxton smearing of 0.2 eV and the defect's own symmetry, at 0 K and without vibrations, dispersion or spin–orbit coupling. It started on that site and was rattled and relaxed, and no other site was searched. PBEsol relaxed the atoms to 0.005 eV/Å without strain, and to 0.01 at each strain of the series. r²SCAN and RPBE each moved the atoms again, without strain. Each method has its own lattice and elastic constants, and its cutoff's middle is 510 eV in PBEsol, 570 eV in r²SCAN and 510 eV in RPBE. Each relaxed cell was searched for lower electronic states of that symmetry. A strained one starts from the unstrained structure and magnetic order, so another form may come lower under strain. Dipoles come from the stress less the perfect supercell's, averaged over the defect's own symmetry.", "known_error": "On about 4×4×4 k-points the main method (PBEsol, or RPBE in Fe, Co and Ni) missed 63 measured volumes of solutes and vacancies in elemental metals by just over 25% of their mean size on average, with every clear sign right, which narrowly fails a mark that was set beforehand. It was worst in iron and for both vacancies that were checked, whose contractions came out about twice the measured ones. No compound was checked. The series' departures from straight lines depend on the k-mesh, and are unsure.", "definitions": "Strain and stress are positive in tension. The conventional cell's a lies along x and its b in the plane of x and y, and tensors are listed as xx, yy, zz, yz, xz and xy. The elastic dipole is minus the formation energy's slope in the strain, with the atoms' chemical potentials fixed. The relaxation volume is that energy's slope in the pressure, where 1 Å³ is 6.24 meV/GPa. It's the crystal's change of volume at a fixed number of sites. An atom's listed neighbours are only its nearest, and may leave out bonds that are over about a tenth longer. Under biaxial strain the crystal is a film on the named plane with a free face, and under uniaxial stress a bar along the named direction with free sides, both by linear elasticity.", "notes": ["In this host the slopes under biaxial strain or uniaxial stress may depend on the k-mesh. In three of eight repeats on a finer k-mesh in non-cubic metals, a single defect's slope under biaxial strain or uniaxial stress moved by 12 to 17%, while its volume held."], "host_crystal": {"space_group": "P-6m2", "a_b_c_Å": {"PBEsol": [2.924, 2.924, 2.871], "r²SCAN": [2.936, 2.936, 2.885], "RPBE": [2.964, 2.964, 2.913]}, "volume_per_atom_Å3": {"PBEsol": 10.63, "r²SCAN": 10.77, "RPBE": 11.08}, "bulk_modulus_GPa": {"PBEsol": 359, "r²SCAN": 356, "RPBE": 319}, "elastic_constants_in_PBEsol_GPa": {"C11": 666, "C12": 216, "C13": 156, "C33": 852, "C44": 254, "C66": 225}}, "structure_in_PBEsol": {"point_group_within_0.04_Å": "-6m2", "in_words": "One Cl has 6 Ta at 2.32 Å, and lies on a site of N, which in the perfect crystal has 6 neighbours at a mean 2.22 Å.", "nearest_atoms_Å": ["Cl 0.00 0.00 0.00", "Ta 1.54 0.89 1.50", "Ta 0.00 -1.78 1.50", "Ta -1.54 0.89 -1.50", "Ta -1.54 0.89 1.50", "Ta 1.54 0.89 -1.50", "Ta 0.00 -1.78 -1.50"]}, "Bader_charges_and_volumes_in_PBEsol": "Cl -1.01 e and 12.7 Å³; the perfect host's N -1.57 e and 9.6 Å³; the perfect host's Ta +1.57 e and 11.6 Å³", "elastic_dipole_eV": {"PBEsol": [17.9, 17.9, 19.7, 0.0, 0.0, 0.0], "r²SCAN": [18.4, 18.4, 21.7, 0.0, 0.0, 0.0], "RPBE": [17.4, 17.4, 19.9, 0.0, 0.0, 0.0]}, "relaxation_volume_Å3": {"PBEsol": 8.2, "r²SCAN": 8.7, "RPBE": 9.1}, "slopes_of_the_formation_energy": {"meV_per_%_of_biaxial_strain": {"(0 0 1)": {"PBEsol": -285, "r²SCAN": -293, "RPBE": -280}}, "meV_per_%_of_strain_under_uniaxial_stress": {"[1 0 0]": {"PBEsol": -101, "r²SCAN": -104, "RPBE": -99}}}, "agreement_of_the_methods": "Each of the defect's volumes and slopes has 3 methods. Of the 3 that aren't close to zero, they agree on every sign, and their range is a median 5% of the largest size. With PBEsol on 6×6×6 k-points, the relaxation volume of the defect is 8.2 Å³ against 8.2, which differs by 0% of the host's volume per atom. Its dipole's components change by up to 0.2 eV and its principal values by 0.2, of at most 19.7.", "series_in_PBEsol": {"hydrostatic_pressure": {"volume_change_%": [-1.5, 0.0, 1.5], "pressure_GPa": [5.57, 0.0, -5.19], "defect": {"change_in_formation_energy_meV": [279, 0, -273], "mean_distance_from_Cl_to_its_6_nearest_Ta_Å": [2.311, 2.323, 2.337]}}, "biaxial_strain_on_(0 0 1)": {"strain_%": [-2.0, -1.0, 0.0, 1.0, 2.0], "stress_GPa": [-17.87, -8.59, 0.0, 7.93, 15.24], "volume_change_per_unit_strain": 1.63, "defect": {"change_in_formation_energy_meV": [570, 285, 0, -286, -574], "mean_distance_from_Cl_to_its_6_nearest_Ta_Å": [2.301, 2.312, 2.323, 2.335, 2.348]}}, "uniaxial_stress_along_[1 0 0]": {"strain_%": [-1.0, 0.0, 1.0], "stress_GPa": [-6.01, 0.0, 5.63], "volume_change_per_unit_strain": 0.58, "defect": {"change_in_formation_energy_meV": [109, 0, -92], "mean_distance_from_Cl_to_its_6_nearest_Ta_Å": [2.32, 2.323, 2.328]}}}, "run_times": ["PBEsol relaxation, in the DFT code (96 atoms): 35 s on 32 vCPUs (Intel Xeon).", "PBEsol relaxation and search for lower states of the perfect supercell, in the DFT code, 2 runs (96 atoms): 102 to 405 s each on 32 vCPUs (AMD EPYC, Intel Xeon).", "PBEsol relaxation and search for lower states, in the DFT code, 2 runs (96 atoms): 337 to 425 s each on 32 vCPUs (AMD EPYC, Intel Xeon).", "PBEsol relaxations and searches for lower states under strain of the perfect supercell, in the DFT code, 3 runs (96 atoms): 244 to 500 s each on 32 vCPUs (AMD EPYC).", "PBEsol relaxations and searches for lower states under strain, in the DFT code, 3 runs (96 atoms): 1,011 to 1,617 s each on 32 vCPUs (Intel Xeon).", "r²SCAN relaxation and search for lower states of the perfect supercell, in the DFT code (96 atoms): 177 s on 32 vCPUs (AMD EPYC).", "r²SCAN relaxation and search for lower states, in the DFT code (96 atoms): 549 s on 32 vCPUs (Intel Xeon).", "RPBE relaxation and search for lower states of the perfect supercell, in the DFT code (96 atoms): 99 s on 32 vCPUs (AMD EPYC).", "RPBE relaxation and search for lower states, in the DFT code (96 atoms): 290 s on 32 vCPUs (Intel Xeon)."]}